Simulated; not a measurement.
{"series": "β-Hydride elimination from NMe2 in M(NMe2)2, in the gas", "what_changes": "the central atom, M", "about": "These values are gathered from the members' own records, and the series may have further members that aren't given here. A pair of members is compared in the methods that have both. The methods disagree on it if two put it in opposite orders, each by more than any stated margin, and it's otherwise too close to tell if one is within that margin. Signs are counted likewise. A percentage is null where the mean size is within the margin. Agreement between methods doesn't show that they're right.", "quantities": [{"quantity": "the reaction's enthalpy at 298 K, in kJ/mol", "methods_and_checks": ["Single points, in Gaussian bases, on PBE0-D3(BJ) structures, with shared vibrational and spin–orbit terms. CCSD(T) is in a triple-zeta basis, with MP2's correction to quadruple zeta. A member may never have been made. The check that follows covers only the members that are marked as within it. On 16 measured enthalpies of reductive elimination (of H2, CH4, SiH4 or a halogen, mostly from groups 13 and 14), ωB97M-V is off by a mean of 11 kJ/mol (3.7%), and passes the marks that were set beforehand."], "members": [{"member": "Be(NMe2)2", "ωB97M-V": 183.4, "PBE0-D3(BJ)": 196.6, "r²SCAN-D4": 189.6, "ωB97M(2)": 183.6, "CCSD(T)": 183.9}, {"member": "Mg(NMe2)2", "ωB97M-V": 127.6, "PBE0-D3(BJ)": 139.9, "r²SCAN-D4": 135.4, "ωB97M(2)": 129.9, "CCSD(T)": 132.4}, {"member": "Ca(NMe2)2", "ωB97M-V": 154.0, "PBE0-D3(BJ)": 171.9, "r²SCAN-D4": 170.8, "ωB97M(2)": 157.8, "CCSD(T)": 158.0}, {"member": "Sr(NMe2)2", "ωB97M-V": 155.2, "PBE0-D3(BJ)": 171.6, "r²SCAN-D4": 168.5, "ωB97M(2)": 161.3, "CCSD(T)": 162.5}, {"member": "Ba(NMe2)2", "ωB97M-V": 166.3, "PBE0-D3(BJ)": 181.2, "r²SCAN-D4": 176.7, "ωB97M(2)": 171.2, "CCSD(T)": 167.1}, {"member": "Zn(NMe2)2", "ωB97M-V": 89.7, "PBE0-D3(BJ)": 102.3, "r²SCAN-D4": 96.1, "ωB97M(2)": 95.9, "CCSD(T)": 99.0}, {"member": "Cd(NMe2)2", "ωB97M-V": 56.4, "PBE0-D3(BJ)": 68.9, "r²SCAN-D4": 63.6, "ωB97M(2)": 61.9, "CCSD(T)": 60.6}, {"member": "Ge(NMe2)2", "ωB97M-V": 137.2, "PBE0-D3(BJ)": 147.5, "r²SCAN-D4": 143.8, "ωB97M(2)": 140.1, "CCSD(T)": 134.4}, {"member": "Sn(NMe2)2", "ωB97M-V": 124.5, "PBE0-D3(BJ)": 134.6, "r²SCAN-D4": 132.6, "ωB97M(2)": 128.8, "CCSD(T)": 123.8}, {"member": "Pb(NMe2)2", "ωB97M-V": 102.2, "PBE0-D3(BJ)": 114.1, "r²SCAN-D4": 112.3, "ωB97M(2)": 108.9, "CCSD(T)": 103.2}, {"member": "S(NMe2)2", "ωB97M-V": 60.6, "PBE0-D3(BJ)": 73.9, "r²SCAN-D4": 65.7, "ωB97M(2)": 60.7, "CCSD(T)": 53.8}, {"member": "Se(NMe2)2", "ωB97M-V": 52.8, "PBE0-D3(BJ)": 65.7, "r²SCAN-D4": 58.2, "ωB97M(2)": 56.7, "CCSD(T)": 48.9}, {"member": "Te(NMe2)2", "ωB97M-V": 68.5, "PBE0-D3(BJ)": 79.9, "r²SCAN-D4": 72.9, "ωB97M(2)": 73.1, "CCSD(T)": 66.6}], "agreement": {"margin": 4.0, "all methods": {"on_each_member's_sign": {"agree": 13, "disagree": 0}, "on_each_pair's_order": {"agree": 72, "disagree": 1, "too_close_to_tell": 5}}, "PBE0-D3(BJ) against ωB97M-V": {"on_each_member's_sign": {"agree": 13, "disagree": 0}, "on_each_pair's_order": {"agree": 75, "disagree": 0, "too_close_to_tell": 3}, "mean_difference": 13.1, "mean_absolute_difference_as_percent_of_the_mean_size": 11.5, "mean_absolute_difference_in_changes_between_members_as_percent_of_their_mean_size": 4.7}, "r²SCAN-D4 against ωB97M-V": {"on_each_member's_sign": {"agree": 13, "disagree": 0}, "on_each_pair's_order": {"agree": 74, "disagree": 0, "too_close_to_tell": 4}, "mean_difference": 8.29, "mean_absolute_difference_as_percent_of_the_mean_size": 7.3, "mean_absolute_difference_in_changes_between_members_as_percent_of_their_mean_size": 7.3}, "ωB97M(2) against ωB97M-V": {"on_each_member's_sign": {"agree": 13, "disagree": 0}, "on_each_pair's_order": {"agree": 73, "disagree": 0, "too_close_to_tell": 5}, "mean_difference": 3.96, "mean_absolute_difference_as_percent_of_the_mean_size": 3.5, "mean_absolute_difference_in_changes_between_members_as_percent_of_their_mean_size": 4.6}, "CCSD(T) against ωB97M-V": {"on_each_member's_sign": {"agree": 13, "disagree": 0}, "on_each_pair's_order": {"agree": 73, "disagree": 1, "too_close_to_tell": 4}, "mean_difference": 1.22, "mean_absolute_difference_as_percent_of_the_mean_size": 3.2, "mean_absolute_difference_in_changes_between_members_as_percent_of_their_mean_size": 10.1}}}, {"quantity": "the saddle point's enthalpy over the separate reactants at 298 K, in kJ/mol", "methods_and_checks": ["Single points, in Gaussian bases, on PBE0-D3(BJ) structures, with shared vibrational and spin–orbit terms. CCSD(T) is in a triple-zeta basis, with MP2's correction to quadruple zeta. A member may never have been made. The check that follows covers only the members that are marked as within it. A check on 9 measured activation energies (of β-hydride elimination from alkyls of B, Al and Ga, and of the decay of SiH4, Si2H6 and GeH4) missed its marks, as only 5 gave a saddle in PBE0. With ωB97M-V added for such saddles, 9 of the same cases give one, and ωB97M-V is off by a mean of 10 kJ/mol (6.3%), and most on Si2H6, whose saddle lies under its products. Its changes between like molecules are 83% off, and too few are clear for a verdict."], "members": [{"member": "Be(NMe2)2", "note": "In enthalpy the saddle lies below the separate products, so parting those takes more than this barrier.", "ωB97M-V": 168.1, "PBE0-D3(BJ)": 166.7, "r²SCAN-D4": 155.7, "ωB97M(2)": 170.9, "CCSD(T)": 169.8}, {"member": "Mg(NMe2)2", "note": "In enthalpy the saddle lies below the separate products, so parting those takes more than this barrier.", "ωB97M-V": 121.6, "PBE0-D3(BJ)": 117.6, "r²SCAN-D4": 103.9, "ωB97M(2)": 125.2, "CCSD(T)": 123.5}, {"member": "Ca(NMe2)2", "note": "In enthalpy the saddle lies below the separate products, so parting those takes more than this barrier.", "ωB97M-V": 88.5, "PBE0-D3(BJ)": 99.1, "r²SCAN-D4": 92.9, "ωB97M(2)": 91.4, "CCSD(T)": 87.6}, {"member": "Sr(NMe2)2", "note": "In enthalpy the saddle lies below the separate products, so parting those takes more than this barrier.", "ωB97M-V": 89.3, "PBE0-D3(BJ)": 101.2, "r²SCAN-D4": 93.1, "ωB97M(2)": 93.9, "CCSD(T)": 89.9}, {"member": "Ba(NMe2)2", "note": "In enthalpy the saddle lies below the separate products, so parting those takes more than this barrier.", "ωB97M-V": 100.6, "PBE0-D3(BJ)": 115.1, "r²SCAN-D4": 108.4, "ωB97M(2)": 105.6, "CCSD(T)": 101.2}, {"member": "Zn(NMe2)2", "ωB97M-V": 177.0, "PBE0-D3(BJ)": 173.6, "r²SCAN-D4": 162.0, "ωB97M(2)": 179.6, "CCSD(T)": 173.6}, {"member": "Cd(NMe2)2", "ωB97M-V": 171.9, "PBE0-D3(BJ)": 170.7, "r²SCAN-D4": 159.6, "ωB97M(2)": 175.8, "CCSD(T)": 174.8}, {"member": "Ge(NMe2)2", "ωB97M-V": 156.7, "PBE0-D3(BJ)": 150.3, "r²SCAN-D4": 141.5, "ωB97M(2)": 159.4, "CCSD(T)": 155.5}, {"member": "Sn(NMe2)2", "ωB97M-V": 141.3, "PBE0-D3(BJ)": 138.2, "r²SCAN-D4": 130.8, "ωB97M(2)": 145.2, "CCSD(T)": 141.9}, {"member": "Pb(NMe2)2", "ωB97M-V": 126.4, "PBE0-D3(BJ)": 125.0, "r²SCAN-D4": 118.3, "ωB97M(2)": 131.6, "CCSD(T)": 126.8}, {"member": "Se(NMe2)2", "ωB97M-V": 214.3, "PBE0-D3(BJ)": 185.0, "r²SCAN-D4": 158.3, "ωB97M(2)": 205.7, "CCSD(T)": 191.4}, {"member": "Te(NMe2)2", "ωB97M-V": 209.0, "PBE0-D3(BJ)": 179.6, "r²SCAN-D4": 155.1, "ωB97M(2)": 200.4, "CCSD(T)": 186.4}], "agreement": {"margin": 4.0, "all methods": {"on_each_member's_sign": {"agree": 12, "disagree": 0}, "on_each_pair's_order": {"agree": 53, "disagree": 3, "too_close_to_tell": 10}}, "PBE0-D3(BJ) against ωB97M-V": {"on_each_member's_sign": {"agree": 12, "disagree": 0}, "on_each_pair's_order": {"agree": 62, "disagree": 0, "too_close_to_tell": 4}, "mean_difference": -3.55, "mean_absolute_difference_as_percent_of_the_mean_size": 6.6, "mean_absolute_difference_in_changes_between_members_as_percent_of_their_mean_size": 29.4}, "r²SCAN-D4 against ωB97M-V": {"on_each_member's_sign": {"agree": 12, "disagree": 0}, "on_each_pair's_order": {"agree": 55, "disagree": 3, "too_close_to_tell": 8}, "mean_difference": -15.4, "mean_absolute_difference_as_percent_of_the_mean_size": 12.3, "mean_absolute_difference_in_changes_between_members_as_percent_of_their_mean_size": 42.1}, "ωB97M(2) against ωB97M-V": {"on_each_member's_sign": {"agree": 12, "disagree": 0}, "on_each_pair's_order": {"agree": 63, "disagree": 0, "too_close_to_tell": 3}, "mean_difference": 1.67, "mean_absolute_difference_as_percent_of_the_mean_size": 3.1, "mean_absolute_difference_in_changes_between_members_as_percent_of_their_mean_size": 8.8}, "CCSD(T) against ωB97M-V": {"on_each_member's_sign": {"agree": 12, "disagree": 0}, "on_each_pair's_order": {"agree": 61, "disagree": 0, "too_close_to_tell": 5}, "mean_difference": -3.52, "mean_absolute_difference_as_percent_of_the_mean_size": 3.4, "mean_absolute_difference_in_changes_between_members_as_percent_of_their_mean_size": 16.3}}}]}